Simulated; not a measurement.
{"material": "anatase TiO₂ with 1 La for Ti and 1 Sb for Ti in 16 formula units, in the lowest arrangement found, stress-free", "wanted": "its permittivity, soft modes and gap, as a capacitor's dielectric", "series": ["anatase TiO₂ with 1 M for Ti and 1 Sb for Ti in 16 formula units, in the lowest arrangement found, stress-free: M changes", "anatase TiO₂ with 1 La for Ti in 16 formula units, made neutral, in the lowest arrangement found, stress-free: what makes it neutral changes", "anatase TiO₂ with 1 La for Ti and 1 M for Ti in 16 formula units, in the lowest arrangement found, stress-free: M changes", "anatase TiO₂ with n times 1 La for Ti and 1 Sb for Ti, in the lowest arrangement found, stress-free: the share changes"], "method": "Plane-wave PAW DFT in VASP 6.6.1 (a patched build, r10), at 0 K and without spin, in a neutral periodic cell, Ti₁₄LaSbO₃₂. It has a cutoff of 600 eV, mostly the GW potentials, a correction for Pulay stress, and 4 k-points, moved a quarter of a step off Γ. The learned potential PET-MAD relaxed all 5 distinct arrangements of the added and missing atoms. It then searched for distortions from 184 shaken starts, and PBEsol relaxed its lowest 6 minima and went on from the lowest. The arrangements had two searches, of which the second and longer favoured symmetric ones, and replaced the first only if PBEsol put it 3 meV per formula unit lower. Each functional relaxed the atoms and the lattice itself, and went on downhill wherever a vibration at Γ was unstable, alone or with a strain, whose stiffness was taken from the learned potential. So only distortions with this cell's period were tried. Force constants are by central differences: along all 141 directions in PBEsol, and along the soft and polar ones (24 in r²SCAN+rVV10 and 30 in the LDA) in the others, with PBEsol's between the rest. Optical permittivities and Born charges are by perturbation theory, which VASP doesn't have for meta-GGAs. So each permittivity that is labelled r²SCAN+rVV10 has that functional's structure and forces, but PBEsol's optical part and Born charges on that structure. For fields of 1 MV/cm, the atoms are relaxed at fixed strain under the field's forces on their zero-field Born charges, with the symmetry that the field leaves. Gaps are on a finer mesh through Γ. A hybrid's is for the r²SCAN+rVV10 structure, as PBEsol's gap there plus the hybrid's change from it on a coarse mesh. The dielectric-dependent hybrid is PBE0 with its share of exact exchange set to 1 over PBEsol's mean optical permittivity there.", "definitions": "Permittivities are relative and at fixed strain, for one domain with classical ions at 0 K, and have no part from moving walls, hopping defects or carriers. a, b and c are the conventional axes of the ideal anatase structure, as this cell deforms them. Where it shears them, values along a, b and c are along the three perpendicular directions that lie nearest to them. A mean is a third of the trace. A numerical range is for every force constant being 0.1 eV/Å² stiffer or softer, and a permittivity is given as over a value where a direction that carries a dipole is too flat to resolve. The permittivity between two fields is the change in electric displacement over the change in field, each applied to the relaxed cell. An axis's soft mode is the lowest transverse vibration that gives at least a tenth of the ions' permittivity along it, or else the one that gives most. Where several give about a tenth, a slight change in the forces can change which that is. A negative frequency is an imaginary one. A polar distortion is one that allows a polarisation which the ions on their ideal sites wouldn't, and may be only a dopant's off-centring. Shifts are from the nearest ideal sites, less the anions' mean shift. Their polarisation has no part from the electrons, and includes that of the atoms that move around a dopant or vacancy, which isn't ferroelectricity. Space groups hold within 0.012 Å, and coordinations are Hoppe's effective ones. A cell's framework is the bonds of the cations on Ti's sites, up to 1.3 times each one's mean length. The cell counts as its phase while it keeps most of the ideal framework's bonds, gains few others, and keeps roughly its shape, so it may be tilted, distorted, or rebuilt around a dopant.", "known_errors": ["Against measurements, where the first method is judged by marks that were set beforehand. In these checks alone, a cell with any polar distortion counts as having a 1/ε of 0, since none of the measured crystals is ferroelectric.", "1/ε of rutile, anatase, SnO₂ and GeO₂ at room temperature, in r²SCAN+rVV10, PBEsol and the LDA: 7 values are off by a mean 27%, 31% and 21%, or with signs −23%, −31% and −19% (mark 20%). That misses.", "1/ε of rutile, titanates and BaZrO₃ under 50 K, in r²SCAN+rVV10, PBEsol and the LDA: 6 values are off by a mean 32%, 49% and 31%, or with signs −27%, −49% and −2.7% (mark 20%). That misses.", "1/ε between undoped oxides or their axes, in r²SCAN+rVV10, PBEsol and the LDA: 20 changes are off by 23%, 24% and 26% of their mean size (mark 50%); the sign is right in 20, 20 and 20 of 20 (mark 80%). That passes. Scored again afterwards, with each polar cell's own permittivity: 20 changes are off by 24%, 26% and 26% of their mean size; the sign is right in 20, 19 and 20 of 20.", "1/ε with doping or alloying, in rutile, perovskites and MgO, where Al in rutile has only a sign, in r²SCAN+rVV10, PBEsol and the LDA: 7 changes are off by 132%, 122% and 136% of their mean size (mark 50%); the sign is right in 8, 5 and 7 of 10 (mark 80%). That misses. Scored again afterwards, with each polar cell's own permittivity: 7 changes are off by 62%, 72% and 63% of their mean size; the sign is right in 8, 6 and 7 of 10.", "SrTiO₃'s permittivity between ±1 MV/cm at room temperature, from a fit that is probably extrapolated, and which of two directions in rutile a field lowers more, in r²SCAN+rVV10, PBEsol and the LDA: 1 value is off by 39%, 54% and 17%, or with signs 39%, 54% and 17% (mark 30%); the sign is right in 1, 1 and 1 of 1 (mark 100%). That misses.", "Undoped oxides' soft modes at room temperature, in r²SCAN+rVV10, PBEsol and the LDA: 11 values are off by a mean 17%, 27% and 15%, or with signs −14%, −27% and −9% (mark 15%). That misses.", "Undoped oxides' lattice constants at room temperature, in r²SCAN+rVV10, PBEsol and the LDA: 12 values are off by a mean 0.2%, 0.3% and 1.2%, or with signs −0.2%, −0.3% and −1.2% (mark 0.5%). That passes.", "Undoped oxides' optical permittivity, which for the first method is PBEsol's on its structure, in r²SCAN+rVV10, PBEsol and the LDA: 7 values are off by a mean 15%, 16% and 15%, or with signs 15%, 16% and 15% (mark 10%). That misses.", "Undoped oxides' gaps, mostly optical ones, in HSE06, the dielectric-dependent hybrid, r²SCAN+rVV10, PBEsol and the LDA: 18 values are off by a mean 8%, 6%, 29%, 42% and 40%, or with signs −2.6%, 3.0%, −29%, −42% and −40% (mark 10%); 11 changes are off by 38%, 20%, 38%, 48% and 43% of their mean size (mark 50%); the sign is right in 10, 11, 10, 9 and 10 of 11 (mark 80%). That passes.", "A ferroelectric cell's permittivity is that of one frozen domain. So a dopant or strain that makes it more polar can lower it here, and yet raise it at room temperature, by bringing the Curie point nearer. No such permittivity has a check against measurements.", "A finer k-mesh moved a soft mode's force constant by up to 0.1 eV/Å² in rutile, anatase and SrTiO₃, which is about 3% of a permittivity of 100, and 30% of one of 1,000. Equivalent axes can differ by as much. Four cases were repeated whole on finer meshes, which moved their gaps by under 1%.", "In the first 63 repeats in Quantum ESPRESSO, with other potentials, PBEsol's 1/ε differed by a median 3%. Soft crystals differed more: KTaO₃'s permittivity was about 330 here and 2,500 there, and BaO's 109 and 75.", "A doped cell is one arrangement, and not an average over them. So the arrangement, and the cell's shape, can decide the sign of a change, and of a trend with the share.", "The learned potential slightly favours polar forms. Of the first 135 cells that were searched again from another seed, two ended lower, by 1 and 4 meV per formula unit. "], "doubts": ["Some of these results are doubtful; see the notes after them."], "mean_static_permittivity": {"r²SCAN+rVV10": 39.2, "PBEsol": 42.3}, "principal_static_permittivities": {"r²SCAN+rVV10": [23.1, 38.4, 56.2], "PBEsol": [23.9, 41.4, 61.6]}, "optical_permittivity_along_a_b_c": {"PBEsol on the r²SCAN+rVV10 structure": [6.25, 6.2, 5.71], "PBEsol": [6.23, 6.21, 5.72]}, "along a (the most polarisable axis in PBEsol)": {"static_permittivity's_numerical_range": {"r²SCAN+rVV10": [53.8, 56.6], "PBEsol": [58.7, 62.4]}, "permittivity_between_fields_of_±1_MV_per_cm": {"r²SCAN+rVV10": 75.6, "PBEsol": 81.3}, "polarisation_gained_in_each_field_uC_per_cm2": {"r²SCAN+rVV10": [4.66, 8.55], "PBEsol": [5.16, 9.06]}, "energy_stored_in_each_field_J_per_cm3": {"r²SCAN+rVV10": [2.31, 2.73], "PBEsol": [2.55, 2.95]}}, "soft_mode_along_a_b_c_per_cm": {"r²SCAN+rVV10": [253, 263, 372], "PBEsol": [124, 252, 359]}, "its_share_of_the_ions'_permittivity": {"r²SCAN+rVV10": [0.24, 0.14, 0.11], "PBEsol": [0.16, 0.12, 0.12]}, "the_cell's_lowest_and_highest_optical_vibration_per_cm": {"PBEsol": [50, 903]}, "gap_eV": {"r²SCAN+rVV10": 2.5, "PBEsol": 2.1, "HSE06": 3.64, "dielectric-dependent hybrid": 3.6}, "dielectric-dependent_hybrid's_share_of_exact_exchange": 0.165, "space_group": {"r²SCAN+rVV10": "P1, with a polar distortion", "PBEsol": "P1, with a polar distortion", "LDA": "Pm, with a polar distortion"}, "a_b_c_A": {"r²SCAN+rVV10": [3.81, 3.785, 9.966], "PBEsol": [3.809, 3.781, 9.986]}, "angles_deg": {"r²SCAN+rVV10": [89.7, 89.9, 89.9], "PBEsol": [89.6, 89.9, 89.9]}, "volume_per_formula_unit_A3": {"r²SCAN+rVV10": 35.92, "PBEsol": 35.95}, "mean_polar_shift_of_Ti_along_a_b_c_A": {"r²SCAN+rVV10": [0.006, -0.02, -0.037], "PBEsol": [0.006, -0.022, -0.037]}, "polarisation_of_the_ions'_shifts_by_formal_charges_uC_per_cm2": {"r²SCAN+rVV10": 7.3, "PBEsol": 7.2}, "what_explains_them_in_r²SCAN+rVV10": {"by_element": {"Ti": {"mean_bond_A": 1.94, "shortest_bond_A": 1.708, "coordination": 5.7, "largest_shift_A": 0.37, "mean_PBEsol_born_charge_along_a_b_c_e": [6.16, 6.12, 5.26]}, "Sb": {"mean_bond_A": 1.989, "shortest_bond_A": 1.972, "coordination": 6.0, "largest_shift_A": 0.06, "mean_PBEsol_born_charge_along_a_b_c_e": [5.3, 5.37, 5.6]}, "La": {"mean_bond_A": 2.308, "shortest_bond_A": 2.233, "coordination": 5.8, "largest_shift_A": 0.16, "mean_PBEsol_born_charge_along_a_b_c_e": [4.57, 4.24, 4.98]}, "O": {"largest_shift_A": 0.8, "mean_PBEsol_born_charge_along_a_b_c_e": [-3.0, -2.98, -2.63]}}, "framework's_bonds": {"ideal": 96, "lost": 1, "new": 0}, "valence_edge": {"over_the_mean_potential_at_the_oxygen_cores_eV": 122.48, "elements'_shares": {"O": 0.93, "Ti": 0.06}}, "conduction_edge": {"over_the_mean_potential_at_the_oxygen_cores_eV": 124.97, "elements'_shares": {"Ti": 0.97}}}, "changes": {"from": "anatase TiO₂, stress-free", "1000 over the mean static permittivity": {"r²SCAN+rVV10": 4.5, "PBEsol": 4.3, "methods_agree_on_the_sign": "no"}, "the permittivity between fields of ±1 MV/cm along the most polarisable axis": {"r²SCAN+rVV10": 18.3, "PBEsol": 18.7, "methods_agree_on_the_sign": "yes"}, "the gap, in eV": {"r²SCAN+rVV10": -0.05, "PBEsol": -0.04, "HSE06": -0.05, "dielectric-dependent hybrid": 0.1, "methods_agree_on_the_sign": "no"}}, "r²SCAN+rVV10_structure": {"cell_A": [[7.619, 0.004, 0.008], [0.004, 7.57, 0.019], [0.01, 0.025, 9.966]], "fractional_positions": {"Ti": "0.9978 0.0078 0.9989; 0.2507 0.2541 0.4800; 0.0121 0.2549 0.2352; 0.2489 0.0068 0.7572; 0.0001 0.5043 0.9975; 0.9982 0.7534 0.2363; 0.2494 0.4919 0.7532; 0.4955 0.0080 0.9989; 0.5114 0.2555 0.2349; 0.7488 0.9652 0.7763; 0.4933 0.5045 0.9975; 0.7498 0.7372 0.4868; 0.5026 0.7536 0.2362; 0.7490 0.4810 0.7737", "Sb": "0.2499 0.7531 0.4951", "La": "0.7512 0.2330 0.5087", "O": "0.9966 0.9994 0.2001; 0.2497 0.2497 0.6982; 0.0205 0.2844 0.4288; 0.2486 0.9973 0.9541; 0.2487 0.0078 0.5383; 0.0178 0.2533 0.0372; 0.2505 0.2307 0.2754; 0.0033 0.0007 0.8015; 0.0092 0.5046 0.1966; 0.2492 0.7548 0.6972; 0.9994 0.7483 0.4443; 0.2487 0.5140 0.9530; 0.2519 0.5012 0.5465; 0.9980 0.7536 0.0416; 0.2502 0.7548 0.2916; 0.0049 0.4940 0.8003; 0.5038 0.9991 0.1993; 0.7492 0.2461 0.7408; 0.4816 0.2798 0.4272; 0.7489 0.0124 0.9715; 0.7499 0.9411 0.5789; 0.4824 0.2534 0.0370; 0.7505 0.2492 0.2614; 0.4945 0.0008 0.8013; 0.4927 0.5049 0.1966; 0.7490 0.7400 0.7889; 0.5005 0.7500 0.4440; 0.7494 0.4863 0.9707; 0.7489 0.5335 0.5797; 0.4990 0.7536 0.0413; 0.7504 0.7429 0.2897; 0.4935 0.4941 0.8004"}}, "notes_on_the_results": {"doubts": ["In the LDA a vibration that carries a dipole is so soft that the static permittivity along a (the most polarisable axis in PBEsol) is uncertain by more than 20%.", "The functionals end in different space groups, which adds to their differences.", "In r²SCAN+rVV10 and PBEsol a field of 1 MV/cm seems to switch the cell to another polarisation or form, which may even lie slightly lower, so the permittivity between the fields includes that jump, and may not be reversible.", "In r²SCAN+rVV10, PBEsol and the LDA the cell is polar, so its permittivity may be a frozen ferroelectric's, and far from that at room temperature."]}, "run_times": ["a search with the learned potential PET-MAD (48 atoms): 227 s on 16 vCPUs (AMD EPYC).", "a search with the learned potential PET-MAD (48 atoms): 328 s on 32 vCPUs (Intel Xeon).", "PBEsol relaxation in VASP, 7 runs (48 atoms): 354 to 799 s each on 32 vCPUs (AMD EPYC, Intel Xeon).", "PBEsol forces on displaced atoms in VASP, 11 runs (48 atoms): 2,136 to 4,487 s each on 32 vCPUs (AMD EPYC, Intel Xeon).", "r²SCAN+rVV10 relaxation in VASP, 2 runs (48 atoms): 720 to 1,566 s each on 32 vCPUs (AMD EPYC).", "PBEsol permittivity and Born charges by perturbation theory in VASP, 2 runs (48 atoms): 1,906 to 4,627 s each on 32 vCPUs (AMD EPYC).", "r²SCAN+rVV10 forces on displaced atoms in VASP, 6 runs (48 atoms): 1,838 to 2,113 s each on 32 vCPUs (AMD EPYC, Intel Xeon).", "r²SCAN+rVV10 relaxation under constant forces in VASP, 5 runs (48 atoms): 1,059 to 1,972 s each on 32 vCPUs (AMD EPYC).", "r²SCAN+rVV10 levels on a fine mesh in VASP (48 atoms): 1,920 s on 32 vCPUs (AMD EPYC).", "PBEsol relaxation under constant forces in VASP, 3 runs (48 atoms): 411 to 1,267 s each on 32 vCPUs (AMD EPYC, Intel Xeon).", "PBEsol levels on a fine mesh in VASP, 2 runs (48 atoms): 956 to 1,224 s each on 32 vCPUs (AMD EPYC, Intel Xeon).", "LDA relaxation in VASP (48 atoms): 654 s on 32 vCPUs (Intel Xeon).", "LDA forces on displaced atoms in VASP, 5 runs (48 atoms): 239 to 2,051 s each on 32 vCPUs (AMD EPYC, Intel Xeon).", "LDA permittivity and Born charges by perturbation theory in VASP (48 atoms): 2,406 s on 32 vCPUs (AMD EPYC).", "LDA relaxation under constant forces in VASP (48 atoms): 758 s on 32 vCPUs (AMD EPYC).", "LDA levels on a fine mesh in VASP (48 atoms): 926 s on 32 vCPUs (AMD EPYC).", "HSE06 single point in VASP (48 atoms): 1,470 s on 32 vCPUs (AMD EPYC).", "dielectric-dependent hybrid single point in VASP (48 atoms): 1,824 s on 32 vCPUs (AMD EPYC)."]}